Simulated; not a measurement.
{"material": "amorphous SiO₂/largely crystalline HfO₂ with an oxide layer of 75% Mg and 25% Y", "family": "dipole layers between amorphous silica and largely crystalline hafnia", "design": {"dopant": "Mg", "codopant": "Y", "share": 25}, "added_cations_1e14_per_cm2": {"Mg": 5.44, "Y": 1.81}, "method": "Learned potentials made this structure. NEP89 quenched the two films, and PET-MAD relaxed them, and then, with every mass set to 25 u, melted the middle of the stack at 5000 K, held it at 3200 K for 4.5 ps, cooled it to 1400 K in 9 ps and then to 100 K, and relaxed it. r²SCAN at 500 eV (PAW, Γ point, dipole correction) then relaxed it for up to 12 steps, towards 0.12 eV/Å. Atoms tagged 0 stayed where the potentials put them, and those tagged 2 moved as one body. The undoped stacks' and crystalline oxides' values were calculated beforehand in the DFT code, with the same PAW files. A threshold shift is the vacuum step of a blank, which is the same stack with a layer of HfO₂, less this stack's.", "check_against_measurements": "This method missed its check: for six elements, differences between mean shifts were 0.32 V off, where 0.25 was allowed and predicting no change gives 0.44. That supports a large change's direction, and not its size. The other quantities are unchecked. Measured with Y alone, in other stacks: −0.14 V for 0.1 nm of its oxide, and −0.22 V for 0.7 nm (Zheng et al., IEEE Transactions on Electron Devices, 2022).", "limits": "There is no silicon channel, gate metal or fixed charge, and the layer was put at the interface by hand. The potentials have no explicit long-range electrostatics. PET-MAD's energies favour large dipoles more than r²SCAN's do, so it probably exaggerates differences between layers. The slab's free faces can set its gap. The melt's height is fixed by an assumed volume for each oxide, which the added thickness mostly repeats.", "note": "This is one small glass. Its step scatters from glass to glass by 0.6 to 1.2 V, depending on the layer, so only the mean of many is a prediction. A state's shares are as the DFT code divides it among the atoms, and another division would give other shares.", "zero_of_the_shifts": "The blank only adds HfO₂ to HfO₂, which should shift nothing, yet its vacuum step lies 0.26 ± 0.05 V from that of the stack with no layer, for an unknown cause. So the zero of these shifts is unsure by about that much, and those from the blank were mostly more negative than the measured ones.", "threshold_shift_of_all_cells_V": {"mean": -0.3, "standard_error": 0.068, "cells": 128, "mean_from_the_stack_with_no_layer": -0.035}, "r2SCAN": {"vacuum_step_hafnia_less_silica_eV": -1.545, "slab_gap_eV": 3.255, "highest_filled_state_shares": {"O": 0.94, "Si": 0.0, "Hf": 0.01, "Mg": 0.05, "Y": 0.0}, "lowest_empty_state_shares": {"O": 0.39, "Si": 0.0, "Hf": 0.61, "Mg": 0.0, "Y": 0.0}, "threshold_shift_V": -0.132, "largest_force_left_eV_per_angstrom": 0.088, "dopants": {"Mg": {"effective_coordination_number": 4.36, "oxygen_bond_angstrom": 2.032, "share_of_its_oxygens_on_Si": 0.38, "share_of_its_oxygens_on_Hf": 0.71}, "Y": {"effective_coordination_number": 5.78, "oxygen_bond_angstrom": 2.301, "share_of_its_oxygens_on_Si": 0.21, "share_of_its_oxygens_on_Hf": 0.93}}, "Si_O_Si_bridges": 44, "oxygens_on_one_Si": 8, "O_O_bonds": 0}, "structure_from_the_learned_potentials": {"cell_angstrom": [10.5, 10.5, 28.0], "elements": "O O O O Si O O Si Si Si O O Si O O O O Si Si O O O O O Si Si O Si O O O O O Si Si Si O Si Si Si Si O O O O O O Si O O O O O O O O O O Si Si Si O O Si O O Si O O O Si O O O Hf O O Hf O O O Hf O O Hf O Hf Hf O O O O Hf Hf Hf O O O Hf Hf O O O O O O O Hf Hf Hf Hf O O Hf Hf O O O O Hf O O Hf Hf O Hf O Hf O O O Hf O O O O O O Hf O O O O O Mg Mg O Mg Mg O O O Y O Y O O Mg O O Mg", "tags": "01001011111001110110111010011010100000000111001001101010000100000110111021211212122221222112111221122222221111111222111112112112121212122222121111111111111111111", "positions_angstrom": [[6.782, 2.084, 7.547], [10.294, 8.147, 10.437], [2.41, 1.189, 8.345], [6.141, 0.869, 5.308], [0.895, 7.358, 11.424], [6.708, 7.78, 6.576], [6.228, 10.242, 12.007], [10.488, 0.793, 11.513], [10.323, 5.155, 9.842], [6.501, 8.651, 11.714], [2.481, 3.345, 11.715], [4.824, 8.987, 5.428], [7.979, 6.825, 6.994], [4.632, 4.336, 12.88], [4.262, 6.049, 10.282], [1.014, 5.93, 10.637], [10.348, 5.186, 8.229], [2.563, 0.253, 9.712], [8.846, 7.531, 9.916], [9.706, 1.882, 7.95], [1.398, 0.47, 10.808], [0.224, 10.288, 15.128], [8.943, 5.93, 10.302], [5.014, 4.557, 7.744], [5.321, 0.773, 11.143], [10.426, 5.354, 6.614], [1.465, 5.712, 6.162], [0.881, 3.535, 11.908], [2.341, 9.257, 9.183], [2.702, 5.34, 8.44], [0.042, 3.692, 10.492], [10.083, 3.88, 6.057], [0.312, 2.086, 12.407], [9.359, 0.531, 8.784], [7.016, 2.098, 5.934], [4.957, 0.007, 6.036], [5.346, 5.989, 5.486], [6.513, 0.741, 8.404], [1.21, 9.049, 8.068], [5.143, 7.518, 6.096], [9.977, 2.309, 6.403], [7.7, 8.366, 10.656], [9.802, 10.36, 12.659], [4.222, 6.975, 12.995], [9.336, 6.486, 6.118], [7.905, 10.429, 8.423], [3.937, 0.26, 10.475], [2.366, 6.455, 7.313], [0.948, 1.643, 6.068], [4.876, 2.016, 12.056], [6.206, 1.235, 9.884], [7.331, 5.355, 7.183], [0.35, 7.329, 12.932], [8.602, 1.874, 5.594], [4.369, 3.616, 10.047], [1.222, 7.476, 7.858], [6.362, 3.542, 5.534], [3.753, 7.246, 6.959], [2.174, 0.802, 6.748], [3.948, 7.24, 11.396], [5.979, 4.816, 6.464], [10.334, 9.829, 8.343], [5.356, 10.391, 7.633], [4.13, 4.898, 9.061], [1.809, 9.721, 6.72], [2.444, 7.862, 11.364], [4.096, 3.385, 11.652], [3.577, 0.885, 5.928], [9.393, 0.898, 10.343], [5.119, 8.266, 10.961], [9.511, 0.368, 14.178], [8.545, 7.534, 8.314], [7.621, 5.5, 20.866], [9.541, 4.205, 18.432], [2.369, 6.619, 21.163], [2.418, 6.853, 19.109], [2.325, 4.011, 18.12], [9.371, 1.367, 21.164], [0.69, 6.694, 17.17], [7.619, 8.026, 20.674], [7.479, 6.888, 17.051], [4.119, 4.035, 22.263], [4.111, 2.778, 20.68], [5.869, 7.991, 22.626], [2.369, 1.37, 21.164], [7.474, 1.677, 16.878], [5.871, 6.617, 21.158], [4.118, 9.284, 22.26], [2.372, 5.185, 22.692], [9.958, 4.513, 15.594], [7.888, 4.923, 13.676], [0.616, 8.025, 20.676], [7.461, 8.129, 18.636], [3.992, 7.512, 15.025], [4.077, 2.767, 18.378], [5.872, 5.183, 22.686], [0.617, 2.776, 20.681], [5.686, 9.36, 18.699], [5.944, 0.22, 17.229], [5.87, 1.368, 21.162], [9.37, 2.74, 22.634], [2.367, 7.992, 22.632], [5.869, 10.432, 22.689], [2.37, 10.434, 22.69], [4.119, 0.253, 20.87], [7.619, 2.776, 20.678], [7.546, 4.36, 16.805], [9.359, 5.798, 16.931], [7.614, 3.016, 18.466], [0.676, 2.92, 18.555], [4.076, 8.111, 18.63], [5.64, 6.14, 15.172], [0.503, 1.858, 16.864], [0.619, 9.281, 22.261], [7.62, 9.28, 22.259], [9.37, 10.43, 22.691], [4.166, 1.185, 17.011], [4.114, 6.832, 17.09], [5.872, 6.789, 19.018], [9.321, 0.582, 16.9], [9.327, 7.204, 18.951], [7.62, 0.251, 20.872], [3.663, 4.144, 14.757], [5.85, 5.491, 17.193], [9.369, 7.989, 22.629], [0.772, 8.105, 18.57], [5.804, 4.06, 18.701], [7.621, 4.034, 22.259], [5.913, 1.551, 18.956], [9.368, 5.183, 22.688], [9.401, 7.194, 15.267], [0.62, 4.032, 22.265], [2.359, 1.648, 19.043], [5.868, 2.743, 22.63], [2.556, 9.26, 18.163], [0.62, 0.249, 20.871], [0.622, 5.498, 20.872], [2.368, 2.742, 22.636], [9.372, 6.617, 21.159], [4.111, 8.028, 20.676], [9.278, 1.58, 18.882], [4.119, 5.502, 20.871], [0.076, 9.73, 17.689], [8.242, 10.177, 14.897], [9.695, 5.748, 13.775], [8.212, 3.594, 15.035], [5.383, 9.097, 15.887], [0.589, 8.224, 14.724], [6.197, 5.765, 13.3], [2.424, 2.72, 14.861], [6.814, 7.792, 13.042], [9.344, 1.921, 14.67], [7.407, 8.175, 15.139], [2.742, 5.811, 15.199], [2.111, 0.192, 16.537], [4.536, 3.951, 16.55], [0.551, 4.443, 13.16], [0.524, 3.087, 14.76], [7.861, 9.641, 17.412], [2.456, 8.752, 15.266], [2.403, 5.753, 17.259]]}, "structure_after_r2SCAN": {"cell_angstrom": [10.5, 10.5, 28.0], "elements": "O O O O Si O O Si Si Si O O Si O O O O Si Si O O O O O Si Si O Si O O O O O Si Si Si O Si Si Si Si O O O O O O Si O O O O O O O O O O Si Si Si O O Si O O Si O O O Si O O O Hf O O Hf O O O Hf O O Hf O Hf Hf O O O O Hf Hf Hf O O O Hf Hf O O O O O O O Hf Hf Hf Hf O O Hf Hf O O O O Hf O O Hf Hf O Hf O Hf O O O Hf O O O O O O Hf O O O O O Mg Mg O Mg Mg O O O Y O Y O O Mg O O Mg", "tags": "01001011111001110110111010011010100000000111001001101010000100000110111021211212122221222112111221122222221111111222111112112112121212122222121111111111111111111", "positions_angstrom": [[6.782, 2.084, 7.547], [10.281, 8.117, 10.403], [2.41, 1.189, 8.345], [6.141, 0.869, 5.308], [0.863, 7.309, 11.381], [6.708, 7.78, 6.576], [6.193, 10.198, 11.998], [10.457, 0.723, 11.479], [10.289, 5.118, 9.832], [6.45, 8.614, 11.639], [2.42, 3.213, 11.631], [4.824, 8.987, 5.428], [7.979, 6.825, 6.994], [4.494, 4.316, 12.795], [4.288, 6.044, 10.252], [0.996, 5.876, 10.61], [10.348, 5.186, 8.229], [2.549, 0.243, 9.699], [8.831, 7.512, 9.908], [9.706, 1.882, 7.95], [1.36, 0.414, 10.775], [0.015, 10.146, 15.041], [8.92, 5.911, 10.303], [5.014, 4.557, 7.744], [5.308, 0.752, 11.138], [10.426, 5.354, 6.614], [1.465, 5.712, 6.162], [0.827, 3.447, 11.856], [2.368, 9.253, 9.157], [2.702, 5.34, 8.44], [-0.014, 3.64, 10.454], [10.083, 3.88, 6.057], [0.266, 2.008, 12.393], [9.359, 0.531, 8.784], [7.016, 2.098, 5.934], [4.957, 0.007, 6.036], [5.346, 5.989, 5.486], [6.513, 0.741, 8.404], [1.21, 9.049, 8.068], [5.143, 7.518, 6.096], [9.977, 2.309, 6.403], [7.676, 8.373, 10.612], [9.748, 10.24, 12.556], [4.143, 6.963, 12.9], [9.336, 6.486, 6.118], [7.905, 10.429, 8.423], [3.912, 0.28, 10.501], [2.366, 6.455, 7.313], [0.948, 1.643, 6.068], [4.878, 2.002, 12.055], [6.191, 1.221, 9.886], [7.331, 5.355, 7.183], [0.291, 7.236, 12.873], [8.602, 1.874, 5.594], [4.332, 3.591, 10.014], [1.222, 7.476, 7.858], [6.362, 3.542, 5.534], [3.753, 7.246, 6.959], [2.174, 0.802, 6.748], [3.901, 7.251, 11.314], [5.979, 4.816, 6.464], [10.334, 9.829, 8.343], [5.356, 10.391, 7.633], [4.13, 4.898, 9.061], [1.809, 9.721, 6.72], [2.393, 7.846, 11.283], [4.03, 3.316, 11.593], [3.577, 0.885, 5.928], [9.363, 0.919, 10.33], [5.062, 8.288, 10.87], [9.334, 0.221, 14.049], [8.545, 7.534, 8.314], [7.425, 5.339, 20.674], [9.344, 4.06, 18.274], [2.173, 6.458, 20.97], [2.228, 6.702, 18.92], [2.131, 3.882, 17.955], [9.175, 1.206, 20.971], [0.507, 6.583, 16.97], [7.423, 7.865, 20.481], [7.295, 6.735, 16.888], [3.923, 3.874, 22.07], [3.915, 2.618, 20.487], [5.674, 7.831, 22.433], [2.173, 1.209, 20.972], [7.287, 1.531, 16.712], [5.675, 6.457, 20.965], [3.923, 9.124, 22.068], [2.176, 5.024, 22.5], [9.787, 4.358, 15.456], [7.753, 4.817, 13.53], [0.42, 7.864, 20.484], [7.269, 7.98, 18.453], [3.833, 7.434, 14.905], [3.886, 2.621, 18.19], [5.677, 5.023, 22.494], [0.422, 2.615, 20.489], [5.502, 9.212, 18.511], [5.77, 0.085, 17.055], [5.675, 1.207, 20.97], [9.174, 2.579, 22.442], [2.171, 7.831, 22.44], [5.674, 10.271, 22.497], [2.175, 10.273, 22.498], [3.923, 0.092, 20.678], [7.423, 2.615, 20.486], [7.353, 4.21, 16.636], [9.171, 5.66, 16.764], [7.418, 2.875, 18.287], [0.49, 2.795, 18.375], [3.883, 7.98, 18.456], [5.471, 6.019, 15.031], [0.31, 1.746, 16.682], [0.424, 9.12, 22.069], [7.424, 9.119, 22.067], [9.175, 10.27, 22.498], [3.996, 1.046, 16.833], [3.939, 6.694, 16.935], [5.684, 6.642, 18.841], [9.141, 0.441, 16.763], [9.139, 7.044, 18.767], [7.424, 0.09, 20.68], [3.466, 4.052, 14.613], [5.662, 5.351, 17.03], [9.173, 7.828, 22.436], [0.586, 7.962, 18.396], [5.613, 3.909, 18.538], [7.426, 3.873, 22.066], [5.72, 1.396, 18.776], [9.173, 5.022, 22.496], [9.221, 7.049, 15.115], [0.424, 3.872, 22.073], [2.164, 1.493, 18.834], [5.673, 2.582, 22.438], [2.36, 9.12, 18.012], [0.424, 0.088, 20.679], [0.426, 5.337, 20.68], [2.173, 2.582, 22.443], [9.176, 6.456, 20.967], [3.915, 7.867, 20.484], [9.087, 1.432, 18.707], [3.923, 5.341, 20.679], [-0.124, 9.601, 17.572], [8.034, 10.03, 14.686], [9.564, 5.629, 13.634], [8.045, 3.457, 14.852], [5.198, 8.955, 15.723], [0.431, 8.075, 14.674], [6.072, 5.663, 13.172], [2.271, 2.596, 14.759], [6.725, 7.675, 12.913], [9.158, 1.775, 14.518], [7.249, 8.036, 15.006], [2.565, 5.714, 15.051], [1.933, 0.093, 16.41], [4.342, 3.824, 16.392], [0.501, 4.374, 13.091], [0.362, 2.922, 14.653], [7.674, 9.48, 17.213], [2.287, 8.65, 15.175], [2.21, 5.632, 17.089]]}, "run_times": ["melt and quench of 2 cells with the learned potential PET-MAD, 64 runs (161 atoms): 2,203 to 5,291 s each on 4 vCPUs (AMD EPYC, Intel Xeon).", "r²SCAN relaxation, 128 runs (161 atoms): 107 to 1,640 s each on 16 vCPUs (AMD EPYC, Intel Xeon).", "HSE06 single point, 4 runs (161 atoms): 355 to 599 s each on 16 vCPUs (AMD EPYC)."]}